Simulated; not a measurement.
{"film": "RuAl", "face": "RuAl(110)", "precursor": "Ru(Me-amd)2(CO)2", "co_reactants": ["Al(C2H5)3"], "abbreviations": {"HMe-amd": "N,N'-dimethylacetamidine, C4H10N2", "Me-amd": "N,N'-dimethylacetamidinate, C4H9N2"}, "about": "A calculated cycle of thermal atomic layer deposition (ALD), in growth on one face of the film itself, so it says nothing of nucleation on another material. Its values are calculated, and use a measurement only where they say so. The precursor and the process may never have been tried, and volatility wasn't calculated. * marks an adsorbed species, (g) a gas and (s) a solid. Formulas show which atoms are joined, and no multiple bonds.", "caveat": "In rev-vdW-DF2's tests of this slab with Cl, CO and an adatom, a finer k-mesh than the energies' moved an energy of adsorption by up to 0.007 eV (0.4%), a wider cell (where the site was the same) by 0.01 eV (0.6%), and more held layers by 0.05 eV (2.7%), where the percentages are of those energies' mean size. The clean slab has no moment in rev-vdW-DF2, but r²SCAN+rVV10 has a magnetic state that is 1 meV an atom lower, which isn't used.", "series": ["Thermal ALD on RuAl(110) with Al(C2H5)3, in which the metal's precursor changes", "Thermal ALD on RuAl(110) from Ru(Me-amd)2(CO)2, in which the co-reactant changes", "Thermal ALD from Ru(Me-amd)2(CO)2 and Al(C2H5)3, in which the film or its face changes"], "conditions": "Ru(Me-amd)2(CO)2 at 10 Pa for 2 s, then Al(C2H5)3 at 100 Pa for 10 s, each followed by 5 s in vacuum. Single Al(C2H5)3 units are in equilibrium with larger molecules, which are taken to land as such units with no barrier.", "method": {"slab": "The slab was cut from the crystal at rev-vdW-DF2's lattice (a = 2.993 Å), and is 6.3 Å thick, with its lowest 50% of atoms held and Al and Ru outermost. In rev-vdW-DF2 its surface energy is 42% above that of the lowest face that was tried, (100), at chemical potentials midway between those of the film's equilibria with its two neighbouring solids.", "dft": "Plane-wave PAW DFT in our DFT code. Each adsorbed fragment and each step was calculated alone on a slab about 11 to 14 Å wide. Learned potentials proposed poses and paths, and rev-vdW-DF2 gave the structures and the adsorbates' harmonic vibrations. r²SCAN+rVV10, optB88-vdW and RPBE are single points on those. optB88-vdW is close kin to rev-vdW-DF2, so their agreement shows little. RPBE has no dispersion, and can leave a molecule unbound on those structures, which acts as a false barrier to its landing, so its kinetics means little for bulky precursors.", "network": "The steps were listed by rule: the loss of each ligand, the scissions of small fragments, chosen transfers of H and of ligands, and the ways to volatile products. A step outside that list may be faster. A metal complex or silane that any of our cycles doses is taken only in the pose in which it lands, even where a step makes it on the face. Some have a form that is lower by 0.2 to about 2 eV, so such a step can be far too slow. A larger ligand breaks down only by the one or two routes that a rough search with the learned potential PET-MAD found easiest, and takes H in one order. That choice matters: for one Ru precursor, adding other cycles' carbon fragments cut the growth 7 to 600 times, and the precursor's own deposition thousands of times. The co-reactant by itself runs on all this cycle's steps, which depend on the precursor's ligands, so its own deposit, and whether growth counts as self-limited, can differ greatly between cycles on one face.", "rates": "Harmonic transition-state theory, on the adsorbates' own modes less a saddle's lowest, with those under 50 cm⁻¹ raised to that, and ideal gases with their full entropy. There's no tunnelling, and equivalent paths count once. Diffusion and a molecule's landing in its adsorbed state are assumed to have no barrier. An atom joins or leaves a solid, with no barrier, as a bare adatom. On a flat face a lone one usually lies well above the solid, so the last ligand may leave more easily at a real step or island. A metal atom can also do so with one of the face's O, as at a kink, and in a further run with one halogen. Either can give etching, which may or may not be real. Where DFT's layers of a compound film's own elements, or of Al or Zn, gather into islands, atoms also pass straight between those and the solids, which can speed etching as well as growth, though a step's values are a lone adatom's. Other atoms first have to leave theirs.", "simulation": "Our own mean-field rate equations, with 15 sites a nm² and nothing fitted to measurements, ran from the clean face for up to 100 cycles. Residues can go on building up for thousands, so even a growth that isn't marked as still changing may later fall, or stop. By-products never return, one with a metal, Si or B but no C or H leaves no faster than its vapour pressure in that functional allows (where it isn't also a reactant, and the calculated solids and 100 Pa of O2 can make it up; RPBE's is often many powers of ten above the others', and can give false etching), and the face keeps its structure. In a cycle, residues stay on top and block the face, and a solid that their chemical potentials favour is only noted. The precursor was also run by itself, on the steps that all its cycles on this face share, and once more with its metal's carbides, nitrides, oxides and phosphides free to grow and one atomic layer of the film within reach. Any carbon of its own can also become graphite, with no barrier, in a third such run, and in no other. In those three its own O, and its N except on a nitride, are crowded as its other fragments are. No other solid has a surface of its own, so the model can miss the growth of an oxide that ends a real window. The cycles ended sooner only where they repeated exactly, or were very slow to integrate. Any others are marked as still changing if their deposit varied by over 5% plus 0.005 atoms a nm² in the last 30, unless they swing. A swing's mean can depend on the time steps. The metal and each calculated compound of the film's two elements can grow, with no barrier to nucleation or to mixing, though a bare metal atom reaches a compound only through its pure solid, and one atomic layer of the earlier film can react in each cycle, or in the whole of a reactant's run by itself. Many windows rest on that depth. Bare foreign adatoms that are under 1e-20 a site name no solid, unless the face also holds islands of them, or bare carbon chains.", "crowding": "A fragment's binding weakens as in DFT's layers of it, or of one with the same two or more atoms other than H, and steeply beyond the densest, which a small cell can make too sharp for a large ligand. Any other, and NH3, is raised by the layer's spreading pressure times its van der Waals footprint, and if it's volatile by at most its binding. Any attraction in DFT's layers is left out, unless single atoms gather into islands. A gas with a calculated vapour pressure counts as volatile above 1e-4 Pa, a sharp switch that can itself start or stop the growth. Only this cycle's own layers lend their curves, so another cycle on this face may crowd the same fragment differently. A molecule that may lie on top of the layer takes almost no room, so one that evaporates slowly can pile up past a layer. A metal complex's saddle is raised as its reactants are, and any other by the mean of its two sides. There are no hydrogen bonds between unlike species, so NH3 and H2O are hindered too much. In 5678 of our rev-vdW-DF2 calculations of a fragment or a saddle in a layer of another, made after this rule was chosen, the mean rise was 0.52 eV, and 0.80 eV by this rule, whose mean error was 0.50 eV (77% of the rises' mean size). 40% of those layers were of O, CO, Cl or F, and 75% on pure metals. A full layer can jam, since a step's products need their whole size in it, which can give a false lack of growth. Growth can be very sensitive to those sizes: making one residue 7% smaller cut one cycle's a hundredfold, and giving fragments that differ only in H their own sizes, in place of one, moved some onsets by over 200 K, in several functionals alike. The model also assumes that H crowds only H, that bare metal atoms crowd only each other, that a co-reactant's own O, N, halogen, Si, B, Al or Zn species crowd only each other (but for O beside a halide or oxide precursor), and that all the rest crowd each other. In DFT's layers those groups do crowd each other. The assumption stands in for a real layer's defects and for reactions on top of it, so the groups' amounts can add up to more than a real face holds. One further run has a single group. Where a layer was calculated in two cells, and its lone fragment binds more strongly in the wider one than in the narrower, that gain is left out, as is any smaller repulsion."}, "checks_against_measurements": ["This model missed our pass mark against published processes (70% of each outcome right, and temperatures within 50 K, better than guessing their median and 75% in order). So did an earlier version, whose cases guided its changes. It ran at its own doses, on flat faces, and is fitted to no case, but wasn't built blind to any. Growth counted, self-limited or not, at any temperature that the paper tried, unless one foreign solid stayed favoured. The figures are rev-vdW-DF2's. Its new cases are too few for a pass. Of 6 processes that grew the metal, it grew it in 3, but all of those are just old cases with one more dose. In 6 that grew an oxide or a nitride, it grew no metal, but nothing else either. For 7 precursors, its temperatures of decomposition were a mean 219 K from the published ones (42% of the absolute temperature; +162 K with its sign), or 120 K (23%; +40 K) if their carbon can become graphite, against 85 K for guessing their median. Many of the published ones are only upper bounds, and one is disputed. On the old cases, which are no test of the changes, it grew the metal in 19 of the 24 that did (RPBE in 4, and rev-vdW-DF2 in 2 if every adsorbate crowds every other), and wrongly in 3 of the 11 that didn't. It was off by 78 K (16%; +58 K) in 18 lowest reported temperatures of growth, against 47 K for guessing, and by 267 K (50%; +255 K) in 8 of decomposition, or 126 K (24%; +37 K) with graphite, against 86 K. Temperatures outside 50 to 650 °C count as those ends, and without graphite 9 of the 15 precursors didn't decompose below 650 °C. Most of the processes that grew the metal burn the ligands of Ru, Rh or Ir, and none confirms the model's growth from a chloride, or of a silicide or an aluminide.", "The model also missed our pass mark on published processes for Co, Cu, Ni, Pt, W and four nitrides, with no silicide or aluminide among them. They were listed beforehand, but the model was then changed after runs on closely related cycles, and a few weren't calculated. In rev-vdW-DF2 it grew the metal in 13 of 15 that did (7 if every adsorbate crowds every other, and 4 in RPBE), though two of those were only a Cu precursor's own decomposition. The count stayed at 13 until more of nitrogen's steps were added, which made it 14, but that came after these results had been seen, so the gain is no test. It grew the metal in just 2 of 12 more that had been set aside as poorer tests. It grew a conducting nitride in 2 of 10 that did, and only from 450 °C. Of 28 that gave an oxide, another nitride or nothing, it wrongly grew the conductor in 11 (4 with that crowding), and nothing in 14. With O₂ or O₃ as the only co-reactant, all 12 processes of Co, Cu, Ni and W really gave oxides, but it gave the metal in 7. It was off by a mean 122 K (23% of the absolute temperature; +89 K with its sign) in 11 lowest reported temperatures of growth, most of all on the nitrides, against 79 K for guessing their median. In 11 temperatures of decomposition, many only bounds and none on Cu or Ni, it was off by 264 K (51%; +264 K), or 135 K (26%; +84 K) with graphite, against 66 K. Those figures count as 650 °C the 2 that didn't grow below that, and the 7 that didn't decompose (1 with graphite).", "Against the tabulated enthalpies of 26 whole reactions of 12 precursors (halides, carbonyls and RuO₄), for each molecule of precursor, the mean absolute error was 1.57 eV (47% of the mean size) in rev-vdW-DF2, 1.59 (47%) in r²SCAN+rVV10, 1.94 (57%) in optB88-vdW and 1.76 (52%) in RPBE. Every one was too far uphill in every method, so the methods' spread doesn't show this error. VASP repeated three of them in all but RPBE, and was a further 0.05 to 0.36 eV uphill (2% to 13% of the error). In rev-vdW-DF2, 93 differences between them of over 0.3 eV (5.1 on average) were 15% off, and 95% had the right sign. So rev-vdW-DF2 missed our pass mark (0.5 eV and 15%). For 3 that burn two precursors' ligands, the mean absolute error was 5.53 eV (8.9% of the mean size) in rev-vdW-DF2, 4.46 (7.1%) in r²SCAN+rVV10, 5.67 (9.1%) in optB88-vdW and 4.88 (7.8%) in RPBE. So rev-vdW-DF2 missed our pass mark (the same).", "Against 15 barriers of small molecules on Ru, Rh, Ir and NiAl, derived from measurements (three are those of functionals that match molecular beams, one of them RPBE), the mean absolute error was 0.41 eV (46% of the mean size) in rev-vdW-DF2, 0.50 (55%) in r²SCAN+rVV10, 0.35 (39%) in optB88-vdW and 0.16 (18%) in RPBE. On average rev-vdW-DF2 put the 7 from the gas 0.56 eV (77%) too low, the 5 splittings on the surface 0.29 eV (31%) too low and the 3 recombinations 0.28 eV (22%) too high. In rev-vdW-DF2, 29 differences between them of over 0.2 eV (0.87 on average) were 58% off, and 86% had the right sign. So rev-vdW-DF2 missed our pass mark (0.2 eV and 25%, with differences under 50% off and 85% right in sign). RPBE met it. Trends between faces are barely tested. No measured case had a halogen, a precursor or a large ligand, or was on Mo or a silicide.", "Against 9 binding energies of H, O and small molecules on Ru, Rh and Ir, derived from measurements, the mean absolute error was 0.33 eV (29% of the mean size) in rev-vdW-DF2, 0.49 (43%) in r²SCAN+rVV10, 0.33 (29%) in optB88-vdW and 0.29 (25%) in RPBE. In rev-vdW-DF2, all of them were too strong. RPBE's error is mostly that of NH₃ and two alkanes, which it binds too weakly or not at all. In rev-vdW-DF2, 7 differences between them of over 0.2 eV (0.61 on average) were 25% off, and 100% had the right sign. So rev-vdW-DF2 missed our pass mark (0.2 eV and 25%, with differences under 50% off and 85% right in sign). Trends between faces are barely tested. No measured case had a halogen, a precursor or a large ligand, or was on Mo or a compound."], "this_network": {"fragments": 80, "steps": {"with a saddle": 125, "with no saddle on their lowest proposed path": 1, "with an estimated top": 4, "dropped, since a fragment of theirs falls apart by itself": 1}, "layers": 20}, "how_steps_are_given": "Each functional's list is the reaction energy and the barrier (electronic, in eV), and log10 of the rate constant per second at 200, 300 and 400 °C. All are for the bare face, and count from reactants that lie apart, so crowding changes them. A rate is the constant times each reactant's coverage, and a landing's is for one site at its dose's pressure. The bonds and the prefactor are rev-vdW-DF2's, and the prefactor goes with the electronic barrier at 300 °C. The lists of fastest steps rank only scissions, chosen transfers and desorption, and not additions or most other reverse steps, which may be faster.", "cycle": {"simulation": "rev-vdW-DF2's at 400 °C", "outcome": "the cycles deposit an excess of the co-reactant's metal, with solid C favoured; the co-reactant by itself, from the clean face, goes on depositing its own metal", "route": "A closed route for one unit of film, which doesn't run at any useful rate. It's pieced together from the commonest steps in any of that simulation's cycles, with a preference for taking up a co-reactant and for ordinary by-products.", "net": {"reaction": "Ru(Me-amd)2(CO)2(g) + Al(C2H5)3(g) → RuAl(s) + 5 C2H4(g) + 4 HCN(g) + 2 CO(g) + 9/2 H2(g)", "electronic energy, and free energy at 200, 300 and 400 °C with each gas at 1 bar, in eV": {"rev-vdW-DF2": [11.31, 0.66, -1.21, -3.08], "r²SCAN+rVV10": [12.36, 1.71, -0.16, -2.03], "optB88-vdW": [11.05, 0.4, -1.47, -3.34], "RPBE": [8.9, -1.75, -3.63, -5.49]}, "agreement": "The functionals agree on the sign at 300 °C, where they differ by up to 3.47 eV, or 215% of its mean size.", "by_other_methods": {"about": "Enthalpy at 298 K, partly from measurement. The gases and the solid's free atoms are in each method, in Gaussians, with rev-vdW-DF2's vibrations. The atoms condense by their elements' measured enthalpies of sublimation (CRC Handbook, 2000), and a compound forms from its elements in rev-vdW-DF2. It has no spin–orbit coupling, whose lowering of a heavy atom would put deposition further downhill. No rate or simulation uses it. Against the tabulated enthalpies of 12 reductions of gaseous halides and oxides by H₂, the mean absolute error was 0.46 eV (20% of the mean size) in ωB97M-V, 0.55 (23%) in ωB97M(2) and 0.35 (15%) in CCSD(T). So ωB97M-V missed our pass mark (0.5 eV and 15%). On the 26 reactions by which the slabs' methods were checked, the mean absolute error was 0.72 eV (21% of the mean size) in ωB97M-V, 0.85 (25%) in ωB97M(2) and 0.32 (9.4%) in CCSD(T). On the 3 that burn ligands, the mean absolute error was 1.68 eV (2.7% of the mean size) in ωB97M-V, 1.68 (2.7%) in ωB97M(2) and 0.32 (2.1%) in CCSD(T) (on the 1 that gave a value). No scored case had Rh or Ir.", "enthalpy_at_25_°C_eV": {"CCSD(T)": 7.95, "ωB97M-V": 8.34, "ωB97M(2)": 8.81}}}, "doses": [{"dose": "Ru(Me-amd)2(CO)2", "sum": "Ru(Me-amd)2(CO)2(g) + Al* + 3 C2* → RuAl(s) + 4 HCN(g) + 2 CO(g) + 9/2 H2(g) + 5 CHC*", "steps": [{"step": "Ru(Me-amd)2(CO)2(g) → Ru(Me-amd)2(CO)2*", "rev-vdW-DF2": [-4.29, 0.0, 3.6, 3.6, 3.6], "r²SCAN+rVV10": [-4.88, 0.0, 3.6, 3.6, 3.6], "optB88-vdW": [-4.15, 0.0, 3.6, 3.6, 3.6], "RPBE": [-0.65, 0.0, -2.2, -3.3, -4.1]}, {"step": "Ru(Me-amd)2(CO)2* → Ru(Me-amd)2(CO)* + CO*", "rev-vdW-DF2": [-0.7, 0.16, 11.6, 11.9, 12.1], "r²SCAN+rVV10": [-0.7, 0.19, 11.3, 11.6, 11.9], "optB88-vdW": [-0.69, 0.1, 12.2, 12.4, 12.5], "RPBE": [-0.82, 0.07, 12.5, 12.7, 12.8], "bonds_at_the_saddle": "Ru–C 2.43 Å", "log10_prefactor": 13.3}, {"step": "Ru(Me-amd)2(CO)* → Ru(Me-amd)2* + CO*", "rev-vdW-DF2": [-0.77, 0.16, 11.8, 12.1, 12.3], "r²SCAN+rVV10": [-0.74, 0.17, 11.6, 11.9, 12.2], "optB88-vdW": [-0.73, 0.09, 12.5, 12.7, 12.8], "RPBE": [-1.15, 0.0, 13.0, 13.1, 13.1], "bonds_at_the_saddle": "Ru–C 2.43 Å", "log10_prefactor": 13.5}, {"step": "Ru(Me-amd)2* → Ru(CH3NC(CH3)NCH2)(Me-amd)* + H*", "rev-vdW-DF2": [-0.29, 0.61, 7.6, 8.5, 9.1], "r²SCAN+rVV10": [-0.41, 0.55, 8.3, 9.1, 9.6], "optB88-vdW": [-0.2, 0.7, 6.6, 7.7, 8.5], "RPBE": [-0.19, 0.69, 6.8, 7.8, 8.6], "bonds_at_the_saddle": "C–H 1.34 Å", "log10_prefactor": 13.9}, {"step": "Ru(CH3NC(CH3)NCH2)(Me-amd)* → Ru(Me-amd)* + CH3NC(CH3)NCH2*", "rev-vdW-DF2": [0.42, 1.72, -4.3, -1.1, 1.2], "r²SCAN+rVV10": [0.35, 1.77, -4.8, -1.5, 0.8], "optB88-vdW": [0.35, 1.66, -3.5, -0.5, 1.7], "RPBE": [-0.4, 1.61, -3.0, -0.1, 2.0], "bonds_at_the_saddle": "Ru–N 3.08 Å", "log10_prefactor": 14.1}, {"step": "Ru(Me-amd)* → Ru(CH3NC(CH3)NCH2)* + H*", "rev-vdW-DF2": [-0.43, 0.49, 6.7, 7.3, 7.8], "r²SCAN+rVV10": [-0.6, 0.44, 7.3, 7.8, 8.2], "optB88-vdW": [-0.26, 0.62, 5.3, 6.2, 6.8], "RPBE": [0.19, 1.33, -2.2, 0.0, 1.5], "bonds_at_the_saddle": "C–H 1.46 Å", "log10_prefactor": 11.6}, {"step": "Ru(CH3NC(CH3)NCH2)* → Ru* + CH3NC(CH3)NCH2*", "rev-vdW-DF2": [0.12, 0.8, 3.0, 4.6, 5.7], "r²SCAN+rVV10": [0.13, 0.83, 2.6, 4.2, 5.4], "optB88-vdW": [0.1, 0.75, 3.5, 5.0, 6.0], "RPBE": [0.26, 1.08, 0.0, 2.1, 3.6], "bonds_at_the_saddle": "Ru–N 2.65 Å", "log10_prefactor": 11.6}, {"step": "CH3NC(CH3)NCH2* → CH3NC(CH3)NCH* + H*", "times": "2", "rev-vdW-DF2": [-0.53, 0.07, 13.0, 13.0, 13.1], "r²SCAN+rVV10": [-0.64, 0.06, 13.0, 13.1, 13.1], "optB88-vdW": [-0.51, 0.1, 12.7, 12.8, 12.9], "RPBE": [-0.54, 0.08, 12.9, 13.0, 13.0], "bonds_at_the_saddle": "C–H 1.47 Å", "log10_prefactor": 13.7}, {"step": "CH3NC(CH3)NCH* → CH2NC(CH3)NCH* + H*", "times": "2", "rev-vdW-DF2": [-0.03, 0.68, 6.5, 7.5, 8.3], "r²SCAN+rVV10": [-0.13, 0.66, 6.8, 7.7, 8.4], "optB88-vdW": [0.08, 0.8, 5.3, 6.5, 7.4], "RPBE": [0.26, 0.95, 3.7, 5.2, 6.2], "bonds_at_the_saddle": "C–H 1.50 Å", "log10_prefactor": 13.5}, {"step": "CH2NC(CH3)NCH* → CHNC(CH3)NCH* + H*", "times": "2", "rev-vdW-DF2": [-0.32, 0.22, 12.2, 12.4, 12.6], "r²SCAN+rVV10": [-0.45, 0.19, 12.5, 12.6, 12.7], "optB88-vdW": [-0.21, 0.33, 11.0, 11.4, 11.7], "RPBE": [-0.29, 0.24, 12.0, 12.2, 12.4], "bonds_at_the_saddle": "C–H 1.50 Å", "log10_prefactor": 14.3}, {"step": "CHNC(CH3)NCH* → CHNC(CH3)NC* + H*", "times": "2", "rev-vdW-DF2": [-0.58, 0.33, 10.7, 11.1, 11.5], "r²SCAN+rVV10": [-0.69, 10.5, 11.0, 11.4], "optB88-vdW": [-0.58, 0.33, 10.7, 11.2, 11.5], "RPBE": [-0.77, 0.16, 12.5, 12.6, 12.7], "bonds_at_the_saddle": "C–H 1.32 Å", "log10_prefactor": 14.0}, {"step": "CHNC(CH3)NC* → CH3C(N)NC* + CH*", "times": "2", "rev-vdW-DF2": [-0.26, 1.14, 1.7, 3.8, 5.2], "r²SCAN+rVV10": [-0.35, 1.17, 1.5, 3.5, 5.0], "optB88-vdW": [-0.24, 1.13, 1.8, 3.8, 5.3], "RPBE": [-0.18, 1.2, 1.1, 3.3, 4.8], "bonds_at_the_saddle": "N–C 2.00 Å", "log10_prefactor": 13.8}, {"step": "CH3C(N)NC* → CH2C(N)NC* + H*", "times": "2", "rev-vdW-DF2": [0.18, 0.99, 2.7, 4.4, 5.5], "r²SCAN+rVV10": [0.03, 0.88, 3.9, 5.3, 6.4], "optB88-vdW": [0.24, 1.06, 2.0, 3.7, 5.0], "RPBE": [0.42, 1.19, 0.6, 2.6, 4.0], "bonds_at_the_saddle": "C–H 1.55 Å", "log10_prefactor": 13.0}, {"step": "CH2C(N)NC* → CH2CN* + CN*", "times": "2", "rev-vdW-DF2": [-0.05, 0.96, 4.8, 6.5, 7.7], "r²SCAN+rVV10": [-0.19, 1.03, 4.1, 5.9, 7.2], "optB88-vdW": [-0.01, 0.88, 5.6, 7.2, 8.3], "RPBE": [-0.01, 0.87, 5.7, 7.3, 8.4], "bonds_at_the_saddle": "N–C 2.28 Å", "log10_prefactor": 14.9}, {"step": "CH2CN* → CHCN* + H*", "times": "2", "rev-vdW-DF2": [0.22, 0.86, 5.5, 6.9, 7.8], "r²SCAN+rVV10": [0.13, 0.88, 5.3, 6.6, 7.6], "optB88-vdW": [0.31, 0.96, 4.5, 6.0, 7.1], "RPBE": [0.26, 0.87, 5.4, 6.8, 7.7], "bonds_at_the_saddle": "C–H 1.55 Å", "log10_prefactor": 14.4}, {"step": "CHCN* → CN* + CH*", "times": "2", "rev-vdW-DF2": [-0.84, 0.49, 8.3, 9.2, 9.8], "r²SCAN+rVV10": [-1.0, 0.45, 8.7, 9.5, 10.1], "optB88-vdW": [-0.85, 0.5, 8.2, 9.1, 9.7], "RPBE": [-0.83, 0.51, 8.1, 9.0, 9.7], "bonds_at_the_saddle": "C–C 1.84 Å", "log10_prefactor": 13.5}, {"step": "CO* → CO(g)", "times": "2", "rev-vdW-DF2": [2.26, 2.26, -7.7, -3.7, -0.9], "r²SCAN+rVV10": [2.42, 2.42, -9.4, -5.1, -2.1], "optB88-vdW": [2.2, 2.2, -7.1, -3.2, -0.5], "RPBE": [1.9, 1.9, -3.9, -0.5, 1.8], "log10_prefactor": 16.2}, {"step": "CH* → C* + H*", "times": "4", "rev-vdW-DF2": [-0.02, 0.95, 4.3, 5.9, 7.0], "r²SCAN+rVV10": [-0.11, 0.96, 4.2, 5.8, 6.9], "optB88-vdW": [0.02, 1.0, 3.8, 5.5, 6.6], "RPBE": [0.03, 1.01, 3.7, 5.4, 6.6], "bonds_at_the_saddle": "C–H 1.61 Å", "log10_prefactor": 14.3}, {"step": "CN* + H* → HCN*", "times": "4", "rev-vdW-DF2": [-0.16, 0.83, 4.6, 6.2, 7.3], "r²SCAN+rVV10": [-0.06, 0.96, 3.2, 5.0, 6.3], "optB88-vdW": [-0.17, 0.84, 4.5, 6.1, 7.2], "RPBE": [-0.11, 0.78, 5.1, 6.6, 7.6], "bonds_at_the_saddle": "C–H 1.40 Å", "log10_prefactor": 13.5}, {"step": "HCN* → HCN(g)", "times": "4", "rev-vdW-DF2": [2.29, 2.29, -6.7, -2.6, 0.3], "r²SCAN+rVV10": [2.58, 2.58, -9.9, -5.2, -1.9], "optB88-vdW": [2.16, 2.16, -5.3, -1.4, 1.3], "RPBE": [1.48, 1.48, 1.9, 4.6, 6.4], "log10_prefactor": 17.5}, {"step": "2 C* → C2*", "times": "2", "rev-vdW-DF2": [0.73, 1.85, -7.6, -4.2, -1.8], "r²SCAN+rVV10": [0.88, 2.01, -9.4, -5.6, -3.0], "optB88-vdW": [0.63, 1.83, -7.5, -4.1, -1.7], "RPBE": [0.8, 2.12, -10.5, -6.5, -3.8], "bonds_at_the_saddle": "C–C 1.94 Å", "log10_prefactor": 12.0}, {"step": "C2* + H* → CHC*", "times": "5", "rev-vdW-DF2": [-0.3, 0.9, 4.0, 5.7, 6.9], "r²SCAN+rVV10": [-0.21, 0.99, 3.1, 4.9, 6.2], "optB88-vdW": [-0.31, 0.93, 3.7, 5.5, 6.7], "RPBE": [-0.38, 0.82, 4.9, 6.4, 7.5], "bonds_at_the_saddle": "C–H 1.50 Å", "log10_prefactor": 13.6}, {"step": "2 H* → H2*", "times": "9/2", "rev-vdW-DF2": [0.52, 0.54, 7.8, 8.9, 9.7], "r²SCAN+rVV10": [0.66, 0.67, 6.3, 7.7, 8.7], "optB88-vdW": [0.5, 0.53, 8.0, 9.1, 9.9], "RPBE": [0.49, 0.51, 8.1, 9.2, 10.0], "bonds_at_the_saddle": "H–H 1.18 Å", "log10_prefactor": 13.7}, {"step": "H2* → H2(g)", "times": "9/2", "rev-vdW-DF2": [0.78, 0.78, 6.4, 7.8, 8.7], "r²SCAN+rVV10": [0.94, 0.94, 4.7, 6.4, 7.5], "optB88-vdW": [0.69, 0.69, 7.4, 8.6, 9.4], "RPBE": [0.56, 0.56, 8.7, 9.7, 10.4], "log10_prefactor": 14.7}, {"step": "Ru* → Ru(s)", "reaction_energy_eV": {"rev-vdW-DF2": -1.53, "r²SCAN+rVV10": -1.58, "optB88-vdW": -1.46, "RPBE": -1.42}}, {"step": "Ru(s) + Al* → RuAl(s)", "reaction_energy_eV": {"rev-vdW-DF2": -0.38, "r²SCAN+rVV10": -0.54, "optB88-vdW": -0.37, "RPBE": -0.63}}]}, {"dose": "Al(C2H5)3", "sum": "Al(C2H5)3(g) + 5 CHC* → Al* + 5 C2H4(g) + 3 C2*", "steps": [{"step": "Al(C2H5)3(g) → Al(C2H5)3*", "rev-vdW-DF2": [-2.38, 0.0, 4.9, 4.8, 4.8], "r²SCAN+rVV10": [-2.76, 0.0, 4.9, 4.8, 4.8], "optB88-vdW": [-2.31, 0.0, 4.9, 4.8, 4.8], "RPBE": [-0.56, 0.0, 4.1, 3.1, 2.5]}, {"step": "Al(C2H5)3* → Al(C2H5)2* + C2H5*", "rev-vdW-DF2": [-0.31, 9.7, 10.3, 10.8], "r²SCAN+rVV10": [-0.38, 9.7, 10.4, 10.8], "optB88-vdW": [-0.17, 0.41, 9.0, 9.8, 10.3], "RPBE": [-0.45, 0.31, 10.0, 10.6, 11.0], "bonds_at_the_saddle": "Al–C 3.20 Å", "log10_prefactor": 13.3}, {"step": "Al(C2H5)2* → Al(C2H5)* + C2H5*", "rev-vdW-DF2": [-0.35, 0.0, 12.4, 12.4, 12.4], "r²SCAN+rVV10": [-0.44, 0.02, 12.2, 12.2, 12.2], "optB88-vdW": [-0.21, 0.01, 12.3, 12.3, 12.3], "RPBE": [-0.24, 0.03, 12.0, 12.1, 12.1], "bonds_at_the_saddle": "Al–C 2.37 Å", "log10_prefactor": 12.4}, {"step": "Al(C2H5)* → Al* + C2H5*", "rev-vdW-DF2": [0.12, 0.83, 3.6, 5.1, 6.1], "r²SCAN+rVV10": [0.06, 0.91, 2.7, 4.3, 5.5], "optB88-vdW": [0.29, 0.9, 2.9, 4.5, 5.6], "RPBE": [0.71, 1.23, -0.7, 1.5, 3.1], "bonds_at_the_saddle": "Al–C 2.47 Å", "log10_prefactor": 12.4}, {"step": "C2H5* → C2H4* + H*", "times": "3", "rev-vdW-DF2": [-0.46, 0.1, 12.8, 12.9, 12.9], "r²SCAN+rVV10": [-0.48, 0.11, 12.7, 12.8, 12.9], "optB88-vdW": [-0.45, 0.13, 12.5, 12.6, 12.7], "RPBE": [-0.42, 0.11, 12.6, 12.7, 12.8], "bonds_at_the_saddle": "C–H 1.51 Å", "log10_prefactor": 13.8}, {"step": "CHC* → C2* + H*", "times": "3", "rev-vdW-DF2": [0.3, 1.2, 2.0, 4.0, 5.5], "r²SCAN+rVV10": [0.21, 1.2, 2.0, 4.0, 5.5], "optB88-vdW": [0.31, 1.24, 1.6, 3.7, 5.2], "RPBE": [0.38, 1.21, 2.0, 4.0, 5.5], "bonds_at_the_saddle": "C–H 1.50 Å", "log10_prefactor": 14.6}, {"step": "CHC* + H* → CH2C*", "times": "2", "rev-vdW-DF2": [0.1, 0.86, 5.0, 6.6, 7.7], "r²SCAN+rVV10": [0.23, 0.99, 3.6, 5.5, 6.8], "optB88-vdW": [0.06, 0.86, 5.0, 6.6, 7.8], "RPBE": [-0.09, 0.69, 6.8, 8.1, 9.0], "bonds_at_the_saddle": "C–H 1.54 Å", "log10_prefactor": 14.2}, {"step": "CH2C* + H* → CH2CH*", "times": "2", "rev-vdW-DF2": [0.37, 0.75, 5.0, 6.4, 7.4], "r²SCAN+rVV10": [0.51, 0.86, 3.8, 5.5, 6.6], "optB88-vdW": [0.31, 0.75, 5.0, 6.4, 7.4], "RPBE": [0.74, 5.1, 6.5, 7.5], "bonds_at_the_saddle": "C–H 1.38 Å", "log10_prefactor": 13.0}, {"step": "CH2CH* + H* → C2H4*", "times": "2", "rev-vdW-DF2": [0.19, 0.45, 8.2, 9.1, 9.7], "r²SCAN+rVV10": [0.29, 0.55, 7.1, 8.2, 8.9], "optB88-vdW": [0.14, 0.45, 8.2, 9.1, 9.7], "RPBE": [0.13, 0.44, 8.3, 9.2, 9.8], "bonds_at_the_saddle": "C–H 1.58 Å", "log10_prefactor": 13.0}, {"step": "C2H4* → C2H4(g)", "times": "5", "rev-vdW-DF2": [1.37, 1.37, 2.3, 4.8, 6.5], "r²SCAN+rVV10": [1.56, 1.56, 0.3, 3.1, 5.1], "optB88-vdW": [1.26, 1.26, 3.5, 5.8, 7.3], "RPBE": [0.63, 0.63, 10.2, 11.3, 12.0], "log10_prefactor": 16.8}]}]}, "competing_reactions": {"fastest_steps_of_each_reactant_and_ligand": {"Ru(Me-amd)2(CO)2*": [{"step": "Ru(Me-amd)2(CO)2* → Ru(Me-amd)2(CO)* + CO*", "values": "as above"}, {"step": "Ru(Me-amd)2(CO)2* → Ru(CH3NC(CH3)NCH2)(Me-amd)(CO)2* + H*", "rev-vdW-DF2": [-0.76, 0.3, 10.9, 11.3, 11.5], "r²SCAN+rVV10": [-0.97, 0.3, 11.0, 11.3, 11.6], "optB88-vdW": [-0.6, 0.39, 9.9, 10.5, 10.8], "RPBE": [-0.89, 0.38, 10.1, 10.6, 11.0], "bonds_at_the_saddle": "C–H 1.46 Å", "log10_prefactor": 13.9}, {"step": "Ru(Me-amd)2(CO)2* → Ru(Me-amd)(CO)2* + Me-amd*", "rev-vdW-DF2": [-0.66, 0.56, 7.3, 8.4, 9.2], "r²SCAN+rVV10": [-0.56, 0.7, 5.8, 7.2, 8.1], "optB88-vdW": [-0.67, 0.47, 8.1, 9.1, 9.8], "RPBE": [-1.34, 0.17, 11.4, 11.8, 12.1], "bonds_at_the_saddle": "Ru–N 2.73 Å", "log10_prefactor": 13.3}, {"step": "Ru(Me-amd)2(CO)2* → Ru(Me-amd)2(CO)2(g)", "rev-vdW-DF2": [4.29, 4.29, -20.0, -12.0, -6.5], "r²SCAN+rVV10": [4.88, 4.88, -26.3, -17.2, -10.9], "optB88-vdW": [4.15, 4.15, -18.5, -10.8, -5.4], "RPBE": [0.65, 0.65, 13.0, 13.1, 13.1], "log10_prefactor": 25.7}], "Al(C2H5)3*": [{"step": "Al(C2H5)3* → Al(C2H5)2* + C2H5*", "values": "as above"}, {"step": "Al(C2H5)3* → Al(C2H5)3(g)", "rev-vdW-DF2": [2.38, 2.38, -5.6, -1.2, 1.9], "r²SCAN+rVV10": [2.76, 2.76, -9.7, -4.6, -1.0], "optB88-vdW": [2.31, 2.31, -4.9, -0.6, 2.4], "RPBE": [0.56, 0.56, 13.0, 13.1, 13.1], "log10_prefactor": 19.7}], "Me-amd*": [{"step": "Me-amd* → CH3NC(CH3)NCH2* + H*", "rev-vdW-DF2": [-0.46, 0.5, 8.5, 9.2, 9.7], "r²SCAN+rVV10": [-0.71, 0.38, 9.7, 10.2, 10.5], "optB88-vdW": [-0.32, 0.58, 7.6, 8.4, 9.0], "RPBE": [-0.13, 0.78, 5.4, 6.7, 7.5], "bonds_at_the_saddle": "C–H 1.50 Å", "log10_prefactor": 13.6}], "CO*": [{"step": "CO* → C* + O*", "rev-vdW-DF2": [-0.01, 1.72, -5.9, -2.8, -0.6], "r²SCAN+rVV10": [-0.24, 1.76, -6.2, -3.1, -0.8], "optB88-vdW": [0.01, 1.74, -6.1, -3.0, -0.8], "RPBE": [0.45, 2.13, -10.2, -6.3, -3.6], "bonds_at_the_saddle": "C–O 1.71 Å", "log10_prefactor": 12.4}, {"step": "CO* → CO(g)", "values": "as above"}], "C2H5*": [{"step": "C2H5* → C2H4* + H*", "values": "as above"}, {"step": "C2H5* → CH3CH* + H*", "rev-vdW-DF2": [-0.31, 0.21, 11.8, 12.0, 12.2], "r²SCAN+rVV10": [-0.4, 0.21, 11.8, 12.0, 12.2], "optB88-vdW": [-0.27, 0.25, 11.4, 11.7, 11.9], "RPBE": [-0.25, 0.25, 11.3, 11.6, 11.8], "bonds_at_the_saddle": "C–H 1.57 Å", "log10_prefactor": 13.8}, {"step": "C2H5* → CH2* + CH3*", "rev-vdW-DF2": [0.11, 1.11, 2.1, 4.2, 5.6], "r²SCAN+rVV10": [0.05, 1.22, 1.0, 3.2, 4.8], "optB88-vdW": [0.12, 1.07, 2.5, 4.5, 5.9], "RPBE": [0.18, 1.11, 2.2, 4.2, 5.6], "bonds_at_the_saddle": "C–C 2.05 Å", "log10_prefactor": 13.9}]}, "the_precursor_alone": {"about": "One dose and purge of the precursor on the clean face at 400 °C, in rev-vdW-DF2's simulation.", "gases_given_off_less_taken_up_per_nm2": {"H2(g)": 18, "HCN(g)": 10, "CO(g)": 5.1, "Ru(Me-amd)2(CO)2(g)": -2.5, "C2H2(g)": 0.021}, "left_on_each_nm2": {"C2*": 4.2, "C*": 1.6, "Al*": 0.15, "Al(Me-amd)*": 0.067}, "one_of_its_routes": "Ru(Me-amd)2(CO)2(g) → Ru(s) + 4 HCN(g) + 2 CO(g) + 7 H2(g) + 2 C2*", "steps": [{"step": "Ru(Me-amd)2(CO)2(g) → Ru(Me-amd)2(CO)2*", "values": "as above"}, {"step": "Ru(Me-amd)2(CO)2* → Ru(Me-amd)2(CO)* + CO*", "values": "as above"}, {"step": "Ru(Me-amd)2(CO)* → Ru(Me-amd)2* + CO*", "values": "as above"}, {"step": "Ru(Me-amd)2* → Ru(CH3NC(CH3)NCH2)(Me-amd)* + H*", "values": "as above"}, {"step": "Ru(CH3NC(CH3)NCH2)(Me-amd)* → Ru(Me-amd)* + CH3NC(CH3)NCH2*", "values": "as above"}, {"step": "Ru(Me-amd)* → Ru(CH3NC(CH3)NCH2)* + H*", "values": "as above"}, {"step": "Ru(CH3NC(CH3)NCH2)* → Ru* + CH3NC(CH3)NCH2*", "values": "as above"}, {"step": "CH3NC(CH3)NCH2* → CH3NC(CH3)NCH* + H*", "times": "2", "values": "as above"}, {"step": "CH3NC(CH3)NCH* → CH2NC(CH3)NCH* + H*", "times": "2", "values": "as above"}, {"step": "CH2NC(CH3)NCH* → CHNC(CH3)NCH* + H*", "times": "2", "values": "as above"}, {"step": "CHNC(CH3)NCH* → CHNC(CH3)NC* + H*", "times": "2", "values": "as above"}, {"step": "CHNC(CH3)NC* → CH3C(N)NC* + CH*", "times": "2", "values": "as above"}, {"step": "CH3C(N)NC* → CH2C(N)NC* + H*", "times": "2", "values": "as above"}, {"step": "CH2C(N)NC* → CH2CN* + CN*", "times": "2", "values": "as above"}, {"step": "CH2CN* → CHCN* + H*", "times": "2", "values": "as above"}, {"step": "CHCN* → CN* + CH*", "times": "2", "values": "as above"}, {"step": "CO* → CO(g)", "times": "2", "values": "as above"}, {"step": "CH* → C* + H*", "times": "4", "values": "as above"}, {"step": "CN* + H* → HCN*", "times": "4", "values": "as above"}, {"step": "HCN* → HCN(g)", "times": "4", "values": "as above"}, {"step": "2 C* → C2*", "times": "2", "values": "as above"}, {"step": "2 H* → H2*, with no saddle by assumption", "times": "7", "note": "Many starts of H2* fell apart as they relaxed on the learned potential PET-MAD, so the simulation lets it split and rejoin with no saddle, beside any path that has one. DFT didn't test that.", "reaction_energy_eV": {"rev-vdW-DF2": 0.52, "r²SCAN+rVV10": 0.66, "optB88-vdW": 0.5, "RPBE": 0.49}}, {"step": "H2* → H2(g)", "times": "7", "values": "as above"}, {"step": "Ru* → Ru(s)", "values": "as above"}]}, "by_thermodynamics": {"about": "Each reactant's most favourable overall reaction by itself or with the film, whatever its rate, among the calculated solids and this network's gases, by rev-vdW-DF2's free energy at 300 °C.", "Ru(Me-amd)2(CO)2": {"reaction": "16/3 RuAl(s) + Ru(Me-amd)2(CO)2(g) → 2/3 Al2O3(s) + 4 AlN(s) + 19/3 Ru(s) + 11/2 C(s) + 9/2 CH4(g)", "electronic energy, and free energy at 200, 300 and 400 °C with each gas at 1 bar, in eV": {"rev-vdW-DF2": [-15.93, -17.2, -17.38, -17.55], "r²SCAN+rVV10": [-16.79, -18.06, -18.25, -18.41], "optB88-vdW": [-17.0, -18.27, -18.45, -18.62], "RPBE": [-12.39, -13.67, -13.85, -14.01]}, "agreement": "The functionals agree on the sign at 300 °C, where they differ by up to 4.60 eV, or 27% of its mean size."}, "Al(C2H5)3": {"reaction": "2 RuAl(s) + Al(C2H5)3(g) → Ru2Al3(s) + 9/4 C(s) + 15/4 CH4(g)", "electronic energy, and free energy at 200, 300 and 400 °C with each gas at 1 bar, in eV": {"rev-vdW-DF2": [-3.03, -4.48, -4.75, -5.01], "r²SCAN+rVV10": [-3.25, -4.7, -4.97, -5.23], "optB88-vdW": [-2.88, -4.33, -4.6, -4.86], "RPBE": [-2.92, -4.37, -4.64, -4.9]}, "agreement": "The functionals agree on the sign at 300 °C, where they differ by up to 0.37 eV, or 8% of its mean size."}}, "decomposition_in_the_gas": {"method": "Single points in Gaussian bases in our DFT code, on PBE0-D3(BJ) structures, for the single steps that a search with the learned potential OrbMol-v2 found likeliest. Saddles have transition-state theory's rates, and bonds that break without one a ceiling, from rejoining at every collision. The rates are for 10 Pa of the vapour in 100 Pa of N2, and are forward ones alone, so less is lost where the products rejoin. Surfaces, chains and routes of several steps aren't counted, and can be far faster. Against 5 measured rates of silanes' and aluminium alkyls' eliminations at high pressure, the rates were off by a mean factor of 18.1 in ωB97M-V, 19.8 in PBE0-D3(BJ) and 86.0 in r²SCAN-D4. As free-energy barriers, in ωB97M-V, 8 differences between them of over 0.2 eV (0.68 on average) were 29% off, and 100% had the right sign. So ωB97M-V missed our pass mark (tenfold, with differences under 50% off and 85% right in sign). No transition metal's rate was checked, nor the slowing at low pressure. These rates aren't in the simulation.", "Ru(Me-amd)2(CO)2": {"fastest_at_400_°C": "Ru(Me-amd)2(CO)2 → Ru(Me-amd)2(CO) + CO", "log10 of a ceiling on the calculated channels' forward rate per second at 200, 300 and 400 °C": {"ωB97M-V": [0.5, 3.6, 5.7], "PBE0-D3(BJ)": [-1.7, 1.6, 4.0], "r²SCAN-D4": [-1.7, 2.1, 3.8], "ωB97M(2)": [-1.5, 2.0, 4.4], "CCSD(T)": [-0.5, 2.7, 5.0]}}, "Al(C2H5)3": {"fastest_at_400_°C": "Al(C2H5)3 → AlH(C2H5)2 + C2H4", "log10 of the calculated channels' forward rate per second at 200, 300 and 400 °C": {"ωB97M-V": [-1.5, 1.0, 2.8], "PBE0-D3(BJ)": [-0.8, 1.6, 3.3], "r²SCAN-D4": [0.5, 2.6, 4.2], "ωB97M(2)": [-2.0, 0.6, 2.4], "CCSD(T)": [-1.8, 0.8, 2.6]}}}}, "simulated_growth": {"about": "Simulated every 25 °C. Growth is the metal's atoms a nm² in the last cycle, and counts from 0.15. It's unlimited, as in chemical vapour deposition, if it's over 30 or if a dose of the precursor by itself still deposits over a quarter as much after 200 to 1,900 s of it, on the shared steps, which lack any traps or routes that this cycle's add. That deposit may then still be changing, by tenfold or more. What one reactant deposits otherwise is named at about that share, and etching is a net loss of the metal. Such rates assume an endless supply of gas. Self-limited growth needn't be saturated, since the cycle may clear the residues that stop a reactant by itself. A window is where growth is self-limited, the metal's share of the deposit is within 9 at.% of the film's, the precursor doesn't go on depositing with its residues, and no foreign solid is named. One is named only if it's favoured at the end of every dose (in unlimited growth, of the precursor's), among the elements and the incomplete set of compounds, nearly all binary, that were calculated. The face also has to hold over one atom a nm² of each of its foreign elements, even if only in whole ligands, so a solid may be favoured within a window too. Of several, the one that gains most for each of its atoms is named, though another may be more stable. All four functionals put every checked deposition from a halide, a carbonyl or RuO4 too far uphill, by about half of its enthalpy's mean size, so a lack of growth, or etching, may be false even where they agree.", "doubt": "As the precursor lands, a ligand already lets go of much of its hold on the metal, so its binding includes that, and its first barriers aren't those of the whole molecule. Whether a search finds such a form is partly chance, and can make similar precursors' binding differ by over 2 eV. The precursor's carbon has no sink in the model's main runs, so any that stays shuts the face, and limits the growth by assumption. A lack of deposition by the precursor alone, or a window's upper end, is therefore no sign that it's stable. In the other limit, if its carbon can also become graphite with no barrier, which may be too easy, the precursor alone first goes on depositing at 200 °C in rev-vdW-DF2. Only bare C atoms and chains become graphite, so any other fragments can jam the face, and delay that by over 100 K.", "rev-vdW-DF2": {"outcomes": {"50 °C": "no growth of RuAl, with solid Al2O3 favoured", "75 to 225 °C": "no growth of RuAl, with solid C favoured", "250 to 275 °C": "no growth of RuAl, with solid C favoured; the co-reactant by itself, from the clean face, goes on depositing its own metal", "300 to 650 °C": "the cycles deposit an excess of the co-reactant's metal, with solid C favoured; the co-reactant by itself, from the clean face, goes on depositing its own metal"}, "°C": [100, 150, 200, 250, 300, 350, 400], "Ru in a cycle": [0, 0, 0, 0, 0, 0, 0], "Al in a cycle": [0, 0.024, 0.034, 0.28, 2.9, 20, 95], "Ru from the precursor alone, with no sink for its carbon": [0.011, 0.0084, 0, 0.013, 0, 0, 0], "Ru from the precursor alone, if its residues can form solids, and its carbon graphite, with no barrier": [0.011, 0.014, 0.51, 4.6, 1.8, 3.6, 20], "atoms from Al(C2H5)3 alone, in one dose after a long exposure of the clean face": [0.0086, 0, 0.026, 0.31, 3.0, 20, 96], "still_changing_in_the_last_cycle": "150 °C", "C left in broken ligands by its first dose": [4.8, 5.4, 5.2, 6.3, 7.1, 9.6, 10], "at_275_°C_where_the_cycles_give_no_growth": {"left_on_each_nm2": {"Al*": 14, "C2*": 6.5, "Al(C2H5)*": 4.6, "CHC*": 0.45}, "most_limiting_step": "C2H2* → C2H2(g), in the dose and purge of Al(C2H5)3. Its barrier on the bare face is 3.19 eV. Made ten times faster both ways, it raises the growth a few cycles later from 0.00036 to 0.0075, the most of 36 tried that pile up no residue. Over the last 20 of 200 more cycles the mean growth is 0.0075 with that haste, and 0.00036 without."}}, "r²SCAN+rVV10": {"outcomes": {"50 to 125 °C": "no growth of RuAl, with solid Al2O3 favoured", "150 °C": "no growth of RuAl, with solid AlN favoured", "175 to 250 °C": "no growth of RuAl, with solid C favoured", "275 to 300 °C": "no growth of RuAl, with solid C favoured; the co-reactant by itself, from the clean face, goes on depositing its own metal", "325 to 650 °C": "the cycles deposit an excess of the co-reactant's metal, with solid C favoured; the co-reactant by itself, from the clean face, goes on depositing its own metal"}, "°C": [100, 150, 200, 250, 300, 350, 400], "Ru in a cycle": [0, 0, 0, 0, 0, 0, 0], "Al in a cycle": [0, 0.019, 0.0083, 0.098, 0.9, 6.1, 31], "Ru from the precursor alone, with no sink for its carbon": [0.0073, 0, 0.019, 0, 0, 0, 0], "Ru from the precursor alone, if its residues can form solids, and its carbon graphite, with no barrier": [0.0073, 0, 0.1, 1.1, 9.0, 40, 20], "atoms from Al(C2H5)3 alone, in one dose after a long exposure of the clean face": [0, 0, 0.023, 0.091, 0.91, 6.1, 31], "still_changing_in_the_last_cycle": "75 and 175 °C", "C left in broken ligands by its first dose": [4.7, 5.9, 9.8, 8.8, 12, 12, 12], "at_300_°C_where_the_cycles_give_no_growth": {"left_on_each_nm2": {"Al*": 14, "C2*": 6.2, "Al(C2H5)*": 4.6, "CHC*": 0.75}, "most_limiting_step": "C2H2* → C2H2(g), in the dose and purge of Al(C2H5)3. Its barrier on the bare face is 3.51 eV. Made ten times faster both ways, it raises the growth a few cycles later from 1.4e-07 to 0.0074, the most of 31 tried that pile up no residue. Over the last 20 of 200 more cycles the mean growth is 0.0074 with that haste, and 1.4e-07 without."}}, "optB88-vdW": {"outcomes": {"50 to 200 °C": "no growth of RuAl, with solid C favoured", "225 to 250 °C": "no growth of RuAl, with solid C favoured; the co-reactant by itself, from the clean face, goes on depositing its own metal", "275 to 650 °C": "the cycles deposit an excess of the co-reactant's metal, with solid C favoured; the co-reactant by itself, from the clean face, goes on depositing its own metal"}, "°C": [100, 150, 200, 250, 300, 350, 400], "Ru in a cycle": [0, 0, 0, 0, 0, 0, 0], "Al in a cycle": [0, 0.021, 0.043, 0.45, 3.9, 19, 80], "Ru from the precursor alone, with no sink for its carbon": [0, 0.012, 0, 0.016, 0, 0, 0], "Ru from the precursor alone, if its residues can form solids, and its carbon graphite, with no barrier": [0, 0.026, 0.53, 0.26, 1.4, 6.6, 48], "atoms from Al(C2H5)3 alone, in one dose after a long exposure of the clean face": [0, 0.0065, 0.045, 0.51, 4.2, 23, 96], "still_changing_in_the_last_cycle": "150 °C", "C left in broken ligands by its first dose": [5.7, 9.3, 5.8, 5.2, 5.7, 10, 11], "at_250_°C_where_the_cycles_give_no_growth": {"left_on_each_nm2": {"Al*": 14, "C2*": 6.6, "Al(C2H5)*": 4.2, "CHC*": 0.3}, "most_limiting_step": "Ru(Me-amd)2(CO)2* → Ru(CH3NC(CH3)NCH2)(Me-amd)(CO)2* + H*, in the dose and purge of Ru(Me-amd)2(CO)2. Its barrier on the bare face is 0.39 eV. Made ten times faster both ways, it raises the growth a few cycles later from 0.00045 to 0.0015, the most of 2 tried that pile up no residue. Over the last 20 of 200 more cycles the mean growth is 0.0015 with that haste, and 0.00045 without."}}, "RPBE": {"outcomes": {"50 to 425 °C": "no growth of RuAl, with solid C favoured", "450 to 500 °C": "no growth of RuAl, with solid C favoured; the co-reactant by itself, from the clean face, goes on depositing its own metal", "525 to 650 °C": "the cycles deposit an excess of the co-reactant's metal, with solid C favoured; the co-reactant by itself, from the clean face, goes on depositing its own metal"}, "°C": [100, 150, 200, 250, 300, 350, 400], "Ru in a cycle": [0, 0, 0, 0, 0, 0, 0], "Al in a cycle": [0, 0, 0, 0, 0.0098, 0.039, 0.073], "Ru from the precursor alone, with no sink for its carbon": [0, 0, 0, 0, 0, 0, 0], "Ru from the precursor alone, if its residues can form solids, and its carbon graphite, with no barrier": [0, 0, 0, 0.0075, 0, 0, 0], "atoms from Al(C2H5)3 alone, in one dose after a long exposure of the clean face": [0, 0, 0, 0, 0.0091, 0.021, 0.063], "still_changing_in_the_last_cycle": "125 to 150, 275 and 375 to 400 °C", "C left in broken ligands by its first dose": [1.3, 0.54, 0.17, 0.061, 0.023, 0.0087, 0], "at_400_°C_where_the_cycles_give_no_growth": {"left_on_each_nm2": {"Al*": 14, "Al(C2H5)*": 4.6, "C*": 3.9}}}, "rev-vdW-DF2, if every adsorbate crowds every other": {"50 to 650 °C": "no growth of RuAl, with solid C favoured"}}, "one_simulated_cycle": {"about": "Cycle 100 of rev-vdW-DF2's simulation at 400 °C, on each nm². Only the largest amounts are given.", "doses": [{"dose": "Ru(Me-amd)2(CO)2", "gases_given_off_less_taken_up": {}, "left_after_its_purge": {"Al*": 14, "C2*": 6.8, "Al(C2H5)*": 4.5, "Al(Me-amd)*": 0.066, "C*": 0.056}, "change_in_solids": {}}, {"dose": "Al(C2H5)3", "gases_given_off_less_taken_up": {"C2H4(g)": 250, "H2(g)": 170, "Al(C2H5)3(g)": -95, "C2H2(g)": 32, "C2H6(g)": 1.1}, "left_after_its_purge": {"Al*": 14, "C2*": 6.8, "Al(C2H5)*": 4.5, "Al(Me-amd)*": 0.066, "C*": 0.057}, "change_in_solids": {"Al(s)": 95}}]}, "simulated_window_up_to_400_°C": {"rev-vdW-DF2": "none", "r²SCAN+rVV10": "none", "optB88-vdW": "none", "RPBE": "none", "agreement": "No functional has one.", "rev-vdW-DF2, if every adsorbate crowds every other": "none"}}